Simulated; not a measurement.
{"formula": "Sr2ZnMoO6", "space_group": "Fm-3m", "property": "Seebeck coefficient against doping and temperature", "of": {"carriers": "electrons"}, "method": {"name": "Boltzmann equation at a constant relaxation time, on r²SCAN's bands with spin–orbit coupling", "program": "The DFT code and BoltzTraP2 26.3.1", "known_error": "In our only tests with gaps over 1 eV in r²SCAN, on three oxides and TiCoSb, whose gaps reach 2.2 eV, it fell short of all 14 measured coefficients, typically by a third."}, "notes": ["BoltzTraP2 interpolated the bands from 183 k-points that symmetry leaves distinct, and misses further points near the edges by about 2 meV.", "Each mass is that of one parabolic band with as many electrons and the same conductivity or Seebeck coefficient.", "While one sign of carrier conducts, the coefficient depends on how the relaxation time changes with energy, and not on its length. The second set of values has scattering in proportion to the density of states, which in doped crystals missed measurements by more, nearly always falling short, and sometimes had the wrong sign.", "Doping only moves the Fermi level in the static crystal's bands, which is crude at 10²¹ per cm³. Phonon drag and polarons are left out, and whether the crystal can be so doped or so heated isn't calculated.", "The remaining notes are on the crystal's structure and ground state.", "A real form can lie above another if it is made at high pressure or temperature. DFT can also misrank two forms, as r²SCAN puts rutile above anatase, and hcp Co above bcc.", "The gap in r²SCAN is typically 20 to 30% too narrow, by our tests."], "caution": "Some of these results are doubtful; see the notes after them.", "values": {"net_doping_per_cm3": [1e+18, 1e+19, 1e+20, 1e+21], "seebeck_coefficient_microvolt_per_K": {"300 K": [-682, -484, -290, -120], "600 K": [-772, -574, -376, -186], "900 K": [-816, -618, -420, -224]}, "seebeck_coefficient_with_scattering_by_density_of_states_microvolt_per_K": {"300 K": [-623, -426, -233, -72], "600 K": [-711, -513, -316, -129], "900 K": [-761, -563, -365, -172]}, "conductivity_over_relaxation_time_1e18_per_ohm_m_s": {"300 K": [0.016, 0.16, 1.6, 14], "600 K": [0.013, 0.13, 1.3, 12], "900 K": [0.01, 0.1, 1.0, 9.7]}, "fermi_level_above_the_conduction_band_bottom_eV": {"300 K": [-0.14, -0.08, -0.02, 0.07], "600 K": [-0.34, -0.22, -0.1, 0.04], "900 K": [-0.57, -0.39, -0.21, -0.02]}, "conductivity_mass_in_electron_masses": {"300 K": [1.8, 1.8, 1.8, 1.9], "600 K": [2.1, 2.1, 2.2, 2.3], "900 K": [2.7, 2.7, 2.7, 2.9]}, "seebeck_mass_in_electron_masses": {"300 K": [4.3, 4.3, 4.3, 4.5], "600 K": [4.3, 4.3, 4.3, 4.3], "900 K": [4.0, 4.0, 4.0, 3.9]}, "highest_power_factor_over_relaxation_time_1e10_W_per_m_K2_s": {"300 K": 21, "600 K": 42, "900 K": 49}, "doping_at_that_power_factor_per_cm3": {"300 K": 8e+20, "600 K": 1e+21, "900 K": 1e+21}, "seebeck_coefficient_at_that_power_factor_microvolt_per_K": {"300 K": -132, "600 K": -186, "900 K": -224}, "gap_of_these_bands_eV": 2.35}, "structure": {"cell": {"a": 7.927}, "sites": [["Sr", "8c", 0.25, 0.25, 0.25], ["Zn", "4a", 0, 0, 0], ["Mo", "4b", 0.5, 0.5, 0.5], ["O", "24e", 0.2594, 0, 0]], "relaxed_in": "r²SCAN", "starting_structure": "a calculated one from the Materials Project"}, "ground_state": {"method": "r²SCAN", "program": "dft", "energy_above_hull_meV_per_atom": 13, "magnetic_order": "none"}, "notes_on_the_results": {"notes": ["The bands have a gap of 2.35 eV, against a gap of 2.38 eV without spin–orbit coupling.", "Within 0.3 eV of their bottom, the conduction bands have minima at X (3 valleys), at Γ (one valley, 0.18 eV higher) and at Γ (one valley, 0.29 eV higher). Valleys with a barrier of under 15 meV between them count as one.", "The highest power factor is sought among the dopings of 10¹⁷ to 10²¹ per cm³ that give the coefficient the carriers' own sign, and leave the Fermi level within 0.5 eV of the gap. At 600 and 900 K it is still rising at one of those limits.", "The remaining notes are on the crystal's structure and ground state.", "Another structure of this formula, a measured one (COD 1563082) in space group I4/m, lies 11 meV per atom below the crystal."]}, "run_times": {"this_property": ["r²SCAN+SOC single point with band energies (10 atoms, 4×4×4 k-mesh, bands at 20 k-points): 16 s on 4 vCPUs (Intel Xeon).", "r²SCAN+SOC single point with band energies, 2 runs (10 atoms, 4×4×4 k-mesh): 13 s (bands at 98 k-points) and 17 s (bands at 105 k-points) on 16 vCPUs (Intel Xeon).", "BoltzTraP2, band interpolation and Boltzmann transport (10 atoms, 9 bands, 183 irreducible k-points): 6 s on 4 vCPUs (AMD EPYC).", "BoltzTraP2, band interpolation and search for valleys (10 atoms, 9 bands, 183 irreducible k-points): 3 s on 4 vCPUs (AMD EPYC).", "Together these used 9.7 vCPU-minutes."]}}